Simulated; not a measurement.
{"material": "amorphous Si₈₇Al₁₃ oxynitride with 22% N", "family": "silicate glasses and oxynitrides", "design": {"base": "Si", "second": "Al", "second_percent": 13, "third": null, "third_percent": 0, "fourth": null, "fourth_percent": 0, "nitrogen": 22}, "nominal_atomic_percent": {"Al": 4.74, "N": 13.98, "O": 49.57, "Si": 31.71}, "method": "One cell of this glass, which learned potentials quenched from the melt and DFT then relaxed. One cell's values scatter about the glass's. Springs kept the hot anions from pairing. So fast a quench leaves more disorder than a real glass has, and the composition may really crystallise or unmix. VASP then calculated the cells in r²SCAN+rVV10 at one k-point, without spin. A cell counts as relaxed if no force is over 0.15 eV/Å. A learned potential proposes how the ions follow a strain or a field, and directions in which it slides are pinned. That can leave one cell's modulus a fifth too high. The moduli are Voigt's averages, an upper bound. Neighbours are counted within 1.32 times the cation's usual distance to its three nearest anions, and their means are over the cations. The mean bond length averages each kind of bond's median. The formation energy is from the elements' crystals and molecules, whose runs had their own cutoff and k-meshes, with no correction. The electrons' responses are plain r²SCAN's. The spectrum is of independent electrons on a finer mesh, with the empty bands raised by HSE06's shift. Tauc's line is fitted where α is 30,000 to 200,000 per cm, and no gap is given where it ends well below the cells' lowest transitions. The index is at 633 nm, from ε∞ in a finite field, with that spectrum's dispersion.", "check_against_measurements": {"summary": "Against measurements on dense films and bulk glasses of oxides and oxynitrides, this method's mean error, and its root-mean-square error in a change, were: density 1% low and 5% (45 cases); Young's modulus 18% low and 21% (29 cases); index 1% high and 3% (34 cases); dielectric constant κ 3% low and 37% (76 cases); Tauc gap 13% low and 23% (31 cases, and 1 with no value). Over amorphous materials of all sorts, they were 1% high and 2% for 50 bond lengths, and 1% high and 13% for 53 coordination numbers. No formation energy or thermal conductivity was compared.", "properties": {"density": {"bar": "met", "least_change_taken_as_resolved": "12%"}, "Young's modulus": {"bar": "missed, with an error in a change of 21% (23% among films), against a bar of 11% and 64% for predicting no change", "least_change_taken_as_resolved": "26%"}, "refractive index": {"bar": "missed, with an error in a change of 4.1% among films, against a bar of 3.5% and 19% for predicting no change", "least_change_taken_as_resolved": "7%"}, "dielectric constant κ": {"bar": "missed, with an error in a change of 37% (45% among films), against a bar of 15% and 90% for predicting no change", "least_change_taken_as_resolved": "57%"}, "Tauc gap": {"bar": "missed, with an error in a change of 23%, against a bar of 9% and 39% for predicting no change", "least_change_taken_as_resolved": "26%"}, "mean bond length": {"bar": "missed, with an error in a change of 2.7% among films, against a bar of 2% and 22% for predicting no change", "least_change_taken_as_resolved": "4%"}, "mean coordination number": {"bar": "missed, with an error in a change of 13% (15% among films), against a bar of 10% and 69% for predicting no change", "least_change_taken_as_resolved": "17%"}}}, "atoms_in_the_cell": {"Al": 5, "N": 15, "O": 51, "Si": 33}, "density_g_per_cm3": 2.417, "youngs_modulus_gpa": 99.188, "mean_coordination": 3.947, "mean_bond_length_angstrom": 1.667, "formation_energy_ev_per_atom": -2.461, "bulk_modulus_gpa": 66.947, "shear_modulus_gpa": 39.578, "failures": [], "structure_from_the_learned_potential": {"cubic_cell_side_angstrom": 11.28, "positions_angstrom": {"Al": [[3.204, 0.303, 4.305], [2.37, 8.656, 8.963], [5.122, 1.871, 0.593], [7.88, 7.179, 8.622], [8.348, 5.138, 6.021]], "N": [[6.555, 1.677, 10.674], [10.49, 8.659, 3.091], [8.322, 1.379, 6.343], [6.215, 6.599, 8.881], [1.137, 1.254, 7.842], [4.447, 0.407, 10.855], [5.037, 5.955, 11.226], [7.015, 4.487, 11.005], [8.757, 2.77, 9.424], [3.626, 7.627, 9.726], [7.604, 3.96, 7.228], [10.202, 2.933, 7.368], [1.553, 8.754, 2.315], [2.621, 10.44, 8.806], [5.172, 3.769, 3.785]], "O": [[7.803, 8.903, 7.66], [9.529, 10.805, 4.656], [5.922, 1.271, 4.802], [10.489, 1.845, 1.323], [8.095, 2.629, 1.172], [8.236, 6.731, 6.885], [5.919, 1.931, 7.403], [3.976, 6.533, 7.177], [0.349, 3.05, 9.726], [4.084, 8.431, 1.16], [5.435, 1.303, 2.258], [10.926, 0.571, 10.221], [1.037, 6.338, 3.18], [9.808, 4.142, 2.399], [6.321, 10.743, 6.499], [6.47, 10.572, 9.149], [5.36, 4.06, 8.991], [9.055, 1.927, 3.654], [7.585, 5.048, 4.503], [8.349, 8.551, 4.884], [2.087, 1.279, 10.424], [0.872, 10.164, 6.68], [2.624, 6.399, 0.913], [10.59, 5.096, 8.551], [8.208, 8.51, 0.553], [5.146, 8.751, 7.709], [2.938, 0.129, 5.991], [9.112, 7.25, 9.798], [0.035, 10.803, 1.441], [2.411, 10.131, 0.258], [10.828, 8.529, 0.24], [6.279, 5.58, 2.297], [1.039, 8.05, 5.141], [9.812, 4.381, 10.984], [4.838, 3.521, 1.043], [6.501, 10.393, 0.472], [8.961, 11.08, 0.419], [2.582, 4.29, 2.635], [0.997, 3.745, 6.546], [10.098, 5.249, 5.888], [3.353, 10.561, 2.929], [1.319, 7.904, 7.834], [5.247, 6.214, 4.8], [8.082, 9.978, 2.67], [3.489, 2.065, 3.974], [11.054, 1.469, 5.384], [0.602, 4.92, 1.046], [10.24, 8.436, 6.737], [3.051, 4.847, 5.104], [5.017, 4.217, 6.492], [9.64, 6.452, 1.121]], "Si": [[3.456, 3.838, 3.895], [6.637, 1.032, 6.245], [6.366, 9.789, 7.779], [6.06, 0.094, 10.509], [9.479, 1.106, 5.011], [0.565, 8.595, 6.599], [2.961, 11.188, 10.379], [3.858, 7.136, 0.12], [6.148, 5.19, 3.858], [5.946, 5.279, 9.928], [10.424, 0.467, 0.48], [0.737, 7.887, 3.561], [7.687, 2.883, 10.836], [9.15, 9.488, 3.777], [0.786, 1.53, 9.533], [2.96, 9.507, 1.697], [8.711, 8.218, 6.395], [5.985, 3.573, 7.581], [4.743, 7.324, 8.42], [0.052, 9.217, 1.64], [7.922, 10.007, 1.051], [8.591, 2.623, 7.656], [5.799, 4.808, 0.952], [10.283, 4.985, 1.102], [5.27, 2.107, 3.588], [4.287, 5.535, 5.945], [2.001, 11.138, 7.336], [1.762, 5.528, 1.952], [9.335, 2.609, 2.19], [9.449, 7.635, 0.042], [0.309, 2.234, 6.728], [10.196, 3.787, 9.537], [10.874, 4.496, 7.048]]}}, "structure_relaxed_by_dft": {"cubic_cell_side_angstrom": 11.278, "positions_angstrom": {"Al": [[3.145, 0.297, 4.3], [2.338, 8.647, 8.988], [5.113, 1.872, 0.585], [7.88, 7.171, 8.611], [8.345, 5.13, 6.025]], "N": [[6.567, 1.677, 10.691], [10.486, 8.657, 3.084], [8.342, 1.377, 6.351], [6.21, 6.598, 8.867], [1.148, 1.262, 7.855], [4.449, 0.423, 10.832], [5.052, 5.966, 11.217], [7.018, 4.489, 10.99], [8.769, 2.756, 9.435], [3.619, 7.619, 9.726], [7.618, 3.957, 7.247], [10.21, 2.934, 7.378], [1.55, 8.744, 2.305], [2.61, 10.432, 8.814], [5.155, 3.763, 3.78]], "O": [[7.795, 8.898, 7.652], [9.541, 10.801, 4.652], [5.977, 1.296, 4.786], [10.474, 1.843, 1.313], [8.084, 2.655, 1.198], [8.223, 6.726, 6.872], [5.925, 1.936, 7.392], [3.968, 6.55, 7.163], [0.359, 3.053, 9.748], [4.092, 8.431, 1.16], [5.415, 1.297, 2.247], [10.925, 0.566, 10.21], [1.05, 6.336, 3.187], [9.827, 4.141, 2.41], [6.325, 10.749, 6.495], [6.494, 10.583, 9.145], [5.355, 4.053, 8.982], [9.071, 1.927, 3.662], [7.566, 5.033, 4.513], [8.337, 8.55, 4.872], [2.087, 1.274, 10.447], [0.848, 10.169, 6.7], [2.655, 6.386, 0.939], [10.593, 5.097, 8.56], [8.211, 8.513, 0.546], [5.138, 8.766, 7.72], [2.92, 0.129, 5.991], [9.114, 7.24, 9.786], [0.028, 10.798, 1.435], [2.408, 10.112, 0.247], [10.833, 8.527, 0.222], [6.275, 5.578, 2.295], [1.038, 8.056, 5.144], [9.799, 4.368, 10.995], [4.845, 3.527, 1.028], [6.486, 10.386, 0.469], [8.951, 11.078, 0.403], [2.562, 4.265, 2.641], [1.005, 3.752, 6.558], [10.092, 5.241, 5.89], [3.331, 10.561, 2.925], [1.302, 7.898, 7.843], [5.218, 6.219, 4.77], [8.09, 9.992, 2.659], [3.478, 2.053, 3.987], [11.069, 1.472, 5.391], [0.604, 4.938, 1.033], [10.228, 8.428, 6.727], [3.041, 4.833, 5.114], [5.043, 4.244, 6.478], [9.636, 6.455, 1.119]], "Si": [[3.444, 3.826, 3.901], [6.657, 1.039, 6.238], [6.366, 9.796, 7.777], [6.064, 0.101, 10.504], [9.494, 1.101, 5.021], [0.556, 8.596, 6.603], [2.964, 11.182, 10.378], [3.867, 7.136, 0.12], [6.135, 5.184, 3.854], [5.944, 5.276, 9.914], [10.416, 0.462, 0.469], [0.735, 7.888, 3.561], [7.693, 2.885, 10.845], [9.149, 9.486, 3.77], [0.797, 1.533, 9.543], [2.956, 9.498, 1.695], [8.7, 8.214, 6.382], [5.993, 3.579, 7.57], [4.736, 7.327, 8.418], [0.054, 9.21, 1.632], [7.911, 10.009, 1.044], [8.6, 2.615, 7.672], [5.806, 4.815, 0.939], [10.283, 4.989, 1.105], [5.273, 2.101, 3.583], [4.278, 5.543, 5.938], [1.993, 11.133, 7.348], [1.766, 5.522, 1.957], [9.338, 2.611, 2.199], [9.45, 7.635, 0.032], [0.321, 2.237, 6.74], [10.204, 3.783, 9.547], [10.878, 4.498, 7.052]]}}, "run_times": ["melt and quench on the learned potential PET-MAD-S 1.6 (with VASP's single points, to correct its pressure), 6 runs (96 to 104 atoms): 5,469 to 7,789 s each on 4 vCPUs (AMD EPYC).", "r²SCAN+rVV10 relaxation in VASP, 6 runs (96 to 104 atoms): 220 to 524 s each on 16 vCPUs (AMD EPYC, Intel Xeon).", "r²SCAN response to a field in VASP, 4 runs (96 to 104 atoms): 1,194 to 2,447 s each on 16 vCPUs (AMD EPYC, Intel Xeon).", "r²SCAN+rVV10 force constants in VASP, 4 runs (96 to 104 atoms): 389 to 604 s each on 16 vCPUs (AMD EPYC, Intel Xeon).", "r²SCAN+rVV10 elastic constants in VASP, 6 runs (96 to 104 atoms): 537 to 1,073 s each on 16 vCPUs (AMD EPYC, Intel Xeon).", "HSE06 levels in VASP, 4 runs (96 to 104 atoms): 106 to 133 s each on 16 vCPUs (AMD EPYC).", "r²SCAN optical spectrum in VASP, 4 runs (96 to 104 atoms): 468 to 607 s each on 16 vCPUs (AMD EPYC, Intel Xeon).", "r²SCAN response to a field in VASP (again, by damped steps, as the Born charges had missed their sum rule), 2 runs (96 to 104 atoms): 1,887 to 3,807 s each on 16 vCPUs (AMD EPYC)."]}